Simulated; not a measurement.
{"series": "Ir(C2H4)2(Cp)* → Ir(C2H4)(Cp)* + C2H4* (Cp is cyclopentadienyl, C5H5), on the clean faces of conductors", "what_changes": "the face", "about": "These values are gathered from the members' own records, and the series may have further members that aren't given here. A pair of members is compared in the methods that have both. The methods disagree on it if two put it in opposite orders, each by more than any stated margin, and it's otherwise too close to tell if one is within that margin. Signs are counted likewise. A percentage is null where the mean size is within the margin. Agreement between methods doesn't show that they're right.", "quantities": [{"quantity": "the reaction's energy, in eV", "methods_and_checks": ["Plane-wave PAW DFT. rev-vdW-DF2 made the structures and vibrations, from starts that learned potentials proposed, and r²SCAN+rVV10, optB88-vdW and RPBE are single points on those structures. optB88-vdW is close kin to rev-vdW-DF2, so their agreement shows little, and RPBE has no dispersion, so it binds large fragments too weakly. A star marks what is adsorbed. Each fragment is alone in its cell on a clean face, where a film that grows is crowded and rough. Energies are electronic, with no zero-point energy unless they say so. Against 9 binding energies of H, O and small molecules on Ru, Rh and Ir, derived from measurements, the mean absolute error was 0.33 eV (29% of the mean size) in rev-vdW-DF2, 0.49 (43%) in r²SCAN+rVV10, 0.33 (29%) in optB88-vdW and 0.29 (25%) in RPBE. In rev-vdW-DF2, all of them were too strong. RPBE's error is mostly that of NH₃ and two alkanes, which it binds too weakly or not at all. In rev-vdW-DF2, 7 differences between them of over 0.2 eV (0.61 on average) were 25% off, and 100% had the right sign. So rev-vdW-DF2 missed our pass mark (0.2 eV and 25%, with differences under 50% off and 85% right in sign). Trends between faces are barely tested. No measured case had a halogen, a precursor or a large ligand, or was on Mo or a compound. In all 26 whole reactions that were checked against tabulated enthalpies (of metal halides, carbonyls and RuO₄), all four methods put the way from the gaseous precursor to the film too far uphill, by a mean 1.6 to 1.9 eV a molecule (47% to 57% of the mean size). Their spread doesn't show this error, and how it's shared among the steps is unknown."], "members": [{"member": "Ir(100)", "note": "Ir(C2H4)2(Cp)* is taken as it lands from the gas, with no full bond from its Ir to the slab. A form with one may be much lower, and may be the one in which it lands on another face. Ir(C2H4)(Cp)* has a ring that lies on the slab, and holds its Ir by only one carbon, so it's well on the way to splitting.", "rev-vdW-DF2": -3.67, "r²SCAN+rVV10": -3.91, "optB88-vdW": -3.6, "RPBE": -2.88}, {"member": "Ir(111)", "note": "Ir(C2H4)2(Cp)* is taken as it lands from the gas, with no full bond from its Ir to the slab. A form with one may be much lower, and may be the one in which it lands on another face. Ir(C2H4)(Cp)* has a ring that lies on the slab, and holds its Ir by only one carbon, so it's well on the way to splitting.", "rev-vdW-DF2": -2.59, "r²SCAN+rVV10": -2.86, "optB88-vdW": -2.44, "RPBE": -1.52}, {"member": "Ir(211)", "note": "Ir(C2H4)2(Cp)* has a ring that lies on the slab, and holds its Ir by only one carbon, so it's well on the way to splitting. Ir(C2H4)(Cp)* has a ring that lies on the slab, and holds its Ir by only one carbon, so it's well on the way to splitting.", "rev-vdW-DF2": -0.57, "r²SCAN+rVV10": -0.55, "optB88-vdW": -0.59, "RPBE": -0.68}, {"member": "IrAl(110)", "note": "Ir(C2H4)2(Cp)* is taken as it lands from the gas, with no full bond from its Ir to the slab. A form with one may be much lower, and may be the one in which it lands on another face.", "rev-vdW-DF2": -2.3, "r²SCAN+rVV10": -2.63, "optB88-vdW": -2.08, "RPBE": -1.29}, {"member": "IrSi(011)", "rev-vdW-DF2": -0.96, "r²SCAN+rVV10": -1.11, "optB88-vdW": -0.98, "RPBE": -1.2}], "agreement": {"margin": 0.05, "all methods but RPBE": {"on_each_member's_sign": {"agree": 5, "disagree": 0}, "on_each_pair's_order": {"agree": 10, "disagree": 0}}, "all methods": {"on_each_member's_sign": {"agree": 5, "disagree": 0}, "on_each_pair's_order": {"agree": 10, "disagree": 0}}, "r²SCAN+rVV10 against rev-vdW-DF2": {"on_each_member's_sign": {"agree": 5, "disagree": 0}, "on_each_pair's_order": {"agree": 10, "disagree": 0}, "mean_difference": -0.194, "mean_absolute_difference_as_percent_of_the_mean_size": 10.0, "mean_absolute_difference_in_changes_between_members_as_percent_of_their_mean_size": 10.5}, "optB88-vdW against rev-vdW-DF2": {"on_each_member's_sign": {"agree": 5, "disagree": 0}, "on_each_pair's_order": {"agree": 10, "disagree": 0}, "mean_difference": 0.08, "mean_absolute_difference_as_percent_of_the_mean_size": 4.8, "mean_absolute_difference_in_changes_between_members_as_percent_of_their_mean_size": 8.3}, "RPBE against rev-vdW-DF2": {"on_each_member's_sign": {"agree": 5, "disagree": 0}, "on_each_pair's_order": {"agree": 10, "disagree": 0}, "mean_difference": 0.504, "mean_absolute_difference_as_percent_of_the_mean_size": 31.9, "mean_absolute_difference_in_changes_between_members_as_percent_of_their_mean_size": 47.8}}}, {"quantity": "the barrier, as the rise from the reactants to the highest of them, the top and the products, in eV", "methods_and_checks": ["Plane-wave PAW DFT. rev-vdW-DF2 made the structures and vibrations, from starts that learned potentials proposed, and r²SCAN+rVV10, optB88-vdW and RPBE are single points on those structures. optB88-vdW is close kin to rev-vdW-DF2, so their agreement shows little, and RPBE has no dispersion, so it binds large fragments too weakly. A star marks what is adsorbed. Each fragment is alone in its cell on a clean face, where a film that grows is crowded and rough. Energies are electronic, with no zero-point energy unless they say so. Against 15 barriers of small molecules on Ru, Rh, Ir and NiAl, derived from measurements (three are those of functionals that match molecular beams, one of them RPBE), the mean absolute error was 0.41 eV (46% of the mean size) in rev-vdW-DF2, 0.50 (55%) in r²SCAN+rVV10, 0.35 (39%) in optB88-vdW and 0.16 (18%) in RPBE. On average rev-vdW-DF2 put the 7 from the gas 0.56 eV (77%) too low, the 5 splittings on the surface 0.29 eV (31%) too low and the 3 recombinations 0.28 eV (22%) too high. In rev-vdW-DF2, 29 differences between them of over 0.2 eV (0.87 on average) were 58% off, and 86% had the right sign. So rev-vdW-DF2 missed our pass mark (0.2 eV and 25%, with differences under 50% off and 85% right in sign). RPBE met it. Trends between faces are barely tested. No measured case had a halogen, a precursor or a large ligand, or was on Mo or a silicide. In all 26 whole reactions that were checked against tabulated enthalpies (of metal halides, carbonyls and RuO₄), all four methods put the way from the gaseous precursor to the film too far uphill, by a mean 1.6 to 1.9 eV a molecule (47% to 57% of the mean size). Their spread doesn't show this error, and how it's shared among the steps is unknown."], "members": [{"member": "Ir(100)", "note": "Ir(C2H4)2(Cp)* is taken as it lands from the gas, with no full bond from its Ir to the slab. A form with one may be much lower, and may be the one in which it lands on another face. Ir(C2H4)(Cp)* has a ring that lies on the slab, and holds its Ir by only one carbon, so it's well on the way to splitting.", "r²SCAN+rVV10": 1.64, "optB88-vdW": 1.33, "RPBE": 1.37}, {"member": "Ir(111)", "note": "On the lowest proposed path DFT couldn't converge this step's saddle, so the barrier is only an estimate, which may be too high or too low. Ir(C2H4)2(Cp)* is taken as it lands from the gas, with no full bond from its Ir to the slab. A form with one may be much lower, and may be the one in which it lands on another face. Ir(C2H4)(Cp)* has a ring that lies on the slab, and holds its Ir by only one carbon, so it's well on the way to splitting.", "rev-vdW-DF2": 1.19, "r²SCAN+rVV10": 1.3, "optB88-vdW": 1.15, "RPBE": 1.37}, {"member": "Ir(211)", "note": "On the lowest proposed path DFT couldn't converge this step's saddle, so the barrier is only an estimate, which may be too high or too low. Further bonds part past its top. Ir(C2H4)2(Cp)* has a ring that lies on the slab, and holds its Ir by only one carbon, so it's well on the way to splitting. Ir(C2H4)(Cp)* has a ring that lies on the slab, and holds its Ir by only one carbon, so it's well on the way to splitting. On PET-MAD the molecule broke as it landed in 14 of 112 tries, so it probably also has a faster way to split than this one.", "rev-vdW-DF2": 0.29, "r²SCAN+rVV10": 0.26, "optB88-vdW": 0.33, "RPBE": 0.31}, {"member": "IrAl(110)", "note": "On the lowest proposed path DFT couldn't converge this step's saddle, so the barrier is only an estimate, which may be too high or too low. Ir(C2H4)2(Cp)* is taken as it lands from the gas, with no full bond from its Ir to the slab. A form with one may be much lower, and may be the one in which it lands on another face.", "r²SCAN+rVV10": 2.11, "optB88-vdW": 2.03, "RPBE": 2.09}, {"member": "IrSi(011)", "note": "On a rigid slab the saddle has no imaginary mode, so its lowest one is left out of the rates.", "rev-vdW-DF2": 0.81, "r²SCAN+rVV10": 0.9, "optB88-vdW": 0.68, "RPBE": 0.45}]}]}